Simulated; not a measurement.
{"formula": "CdBeS2", "space_group": "I-42d", "property": "point defect", "of": {"defect": "Cd vacancy"}, "method": {"name": "r²SCAN supercell at one k-point, searched from several starting structures in PBEsol, corrected for its size, and set against HSE06's band edges", "program": "VASP 6.6.1, with our DFT code for the band edges and the permittivity, and pydefect 0.10.1 for the correction", "known_error": "This sort of defect wasn't checked systematically, but donors' levels deeper than 0.1 eV were 0.4 eV from measured ones on average, and anion vacancies' 0.6 eV, and localised holes were up to 0.8 eV too deep; formation energies were 0.5 eV off for Schottky and Frenkel pairs, nearly all in halides, and a like calculation of neutral oxygen vacancies was 0.8 eV off."}, "notes": ["Charges from +4 to −2 were calculated, in a supercell of 48 atoms whose images lie 10.0 Å apart. There, at one mean-value k-point, away from Γ, VASP relaxed 32 defect structures with PBEsol, and then, with r²SCAN, the best at each charge that the defect held. A relaxation stops, often at its first step in the second functional, once it is predicted to gain under 4 meV more in the first or 8 meV in the second, and that gain is counted. One that runs out of steps may have up to 50 meV left. The size correction (after Kumagai and Oba) uses a static permittivity of 8.9 to 9.0 by axis.", "At a charge of 0 or above, the vacancy's holes can bond the anions around it in many ways. So further starting structures brought those anions together, or moved one towards the empty site. The most promising new structures, if any, were also relaxed in r²SCAN, and count where it finds them clearly lower. A still lower one isn't ruled out.", "The remaining notes are on the crystal's structure and ground state.", "The gap in r²SCAN is typically 20 to 30% too narrow, by our tests."], "caution": "Some of these results are doubtful; see the notes after them.", "structure": {"cell": {"a": 5.47, "c": 10.183}, "sites": [["Cd", "4a", 0, 0, 0], ["Be", "4b", 0, 0, 0.5], ["S", "8d", 0.3137, 0.25, 0.125]], "relaxed_in": "r²SCAN", "starting_structure": "a calculated one from the Alexandria database"}, "values": {"host_band_gap_eV": 3.52, "stable_charges": [4, 2, 0, -1, -2], "further_charges_may_be_stable": true, "transition_levels": [{"charges": "+4/+2", "above_valence_band_eV": 0.09, "below_conduction_band_eV": 3.43}, {"charges": "+2/0", "above_valence_band_eV": 0.69, "below_conduction_band_eV": 2.84}, {"charges": "0/-1", "above_valence_band_eV": null, "below_conduction_band_eV": null}, {"charges": "-1/-2", "above_valence_band_eV": 1.41, "below_conduction_band_eV": 2.11, "kind": "hole localised at the defect"}], "formation_energy_with_fermi_level_at_valence_band_top_eV": {"+4": 0.61, "+2": 0.79, "0": 2.17, "-1": 3.21, "-2": 4.62}, "formation_energy_with_fermi_level_in_mid_gap_eV": 1.09, "growth_for_these_energies": {"favours_the_defect": "most", "chemical_potentials_from_elements_at_0_K_eV": {"Cd": -1.62}, "in_equilibrium_with": ["the phases into which the crystal would decompose, in its place", "elemental S", "solid CdS from the Materials Project"]}, "opposite_growth": {"chemical_potentials_from_elements_at_0_K_eV": {"Cd": 0.0}, "in_equilibrium_with": ["the phases into which the crystal would decompose, in its place", "elemental Cd"], "adds_to_formation_energy_eV": 1.62}, "unpaired_electrons": {"+4": 0, "+2": 0, "0": 0, "-1": 1, "-2": 0}, "capture_of_a_carrier": {"charge_before": -1, "captures": "electron", "zero_phonon_line_eV": 2.11, "relaxation_energy_eV": 0.5, "mean_phonon_energy_meV": 46, "huang_rhys_factor": 11.0, "classical_barrier_to_nonradiative_capture_eV": 1.29, "emission_peak_if_radiative_eV": 1.61, "emission_width_at_300_K_eV": 0.42}}, "ground_state": {"method": "r²SCAN", "program": "our DFT code", "energy_above_hull_meV_per_atom": 36, "magnetic_order": "none"}, "notes_on_the_results": {"notes": ["Aligned by the mean electrostatic potential, HSE06's valence-band top lies 0.42 eV below r²SCAN's, and its conduction-band bottom 0.13 eV above r²SCAN's, whose gap is 2.98 eV with the supercell's settings. Unless it is said below, a deep level stays put while those edges move, so its depth changes by that edge's shift.", "The level (+4/+2) is where those two charges cross, but the charge +3 may be stable between them, since no state was found that holds its electron, but with a calculated band mass of 0.29 free-electron masses that would be bound too tightly for a hydrogen-like model. The charge of +2 may not be stable at all, since the state at a charge of +3 may lie lower. The level (+2/0) takes more than one electron at once, and there the charge +1 lies at most 0.69 eV higher (which is what a free hole adds to the charge of 0), so the size of any negative U isn't known. The level (0/−1) isn't settled, since if the localised hole comes out too deep, it comes out too near the valence band. The crossing (0/−2) doesn't depend on that, and lies 1.22 eV above the valence-band top. At the level (−1/−2) the hole is localised on a single S (one with 2 Be and 1 Cd neighbours). Its energy is taken from the orbital that it empties, in the distorted cell with that orbital filled, since r²SCAN would spread it out, and moves with the valence-band top from r²SCAN to HSE06.", "At a charge of −2, its 4 nearest S (at first 2.54 Å away) move about 0.1 Å inwards. At a charge of 0, one S atom nearby moves 1.4 Å, and then has 1 S at 2.12 Å and 1 Be at 2.28 Å. At a charge of +2, one S atom nearby moves 3.0 Å, into the empty site, and then has 2 S at 2.14 to 2.19 Å. At a charge of +4, one S atom nearby moves 2.1 Å, into the empty site, and then has 2 S at 2.01 to 2.10 Å, while one other S atom moves 2.0 Å towards the site, and 4 atoms have between them formed 3 S–S bonds of 2.01 to 2.10 Å. At a charge of −1 the defect has the localised hole. 68% of its orbital is on one S, with 7% on another S nearby. The first S's 2 bonds to Be, of 2.07 Å, lengthen by between 0.08 and 0.11 Å, and its bond to Cd, of 2.47 Å, lengthens by 0.08 Å. The S moves 0.24 Å relative to those neighbours.", "These energies put the crystal 36 meV per atom above its competing phases of other formulas, so it is taken as level with them, which narrows the chemical potentials' range or fixes them.", "At a charge of −1 the defect can capture an electron from the conduction-band bottom, which frees 2.11 eV. The atoms then move, by 3.2 amu^½ Å in mass-weighted distance, and give 0.50 eV to phonons, so the emission peaks at 1.61 eV. Of that relaxation, 0.14 eV is the correction for the cell's size, mostly for the ions' polarisation beyond it. The motion and its forces are only those within the cell. By the forces that set off that motion, the phonons' mean energy is 46 meV, and so the Huang–Rhys factor is 11. That makes the band 0.36 eV wide at half its height in the cold, and 0.42 eV at 300 K. The two states' parabolas cross 1.3 eV up, which is the classical barrier to capture without light. Any error in HSE06's gap passes into these energies. Stiff modes rule the phonons' mean energy, so the Huang–Rhys factor is a lower bound. In our tests in GaN, this method's emission peaks were 0.15 to 0.9 eV too low.", "These further numbers aren't settled. A state at a charge of +3 isn't counted, since this method can't put a further, loosely held hole on the same footing as the trapped first one. If it is counted, then by r²SCAN's own states, at +4, +3, +2, +1, 0, −1 and −2, without the trapped one, the metastable (+4/+3) lies 0.23 eV above the valence-band top.", "These numbers aren't settled, and are only for information. Counted from the valence-band top, the runs put the level (0/−1) at 1.04 eV.", "With the Fermi level less than 1.22 eV below the conduction-band bottom its energy is below zero, so it would form until it had pushed the Fermi level back.", "The size correction reaches 2.4 eV, so the energy at a charge of +4 is less sure. The level (+4/+2) lies inside r²SCAN's own valence band, and would leave the gap if it moved with that edge to HSE06's. The level (+4/+2) lies so near the valence-band top that the charge +4 may not be stable. The charge −1 is stable by only 0.19 eV, which is within this method's error, so it may not be stable at all. Only the nearest neighbours are listed, so longer bonds may be left out. HSE06 often makes so wide a gap too narrow, by a few tenths of an eV or, in the widest, by over 2 eV, so levels may lie further from one edge or both than is given, and one just inside the true gap may be missed. The edges' error also passes into the formation energies of charged states, and of those with a shallow or localised carrier."]}, "run_times": {"this_property": ["Our DFT code, r²SCAN single point (8 atoms, 75 k-points): 7 s on 4 vCPUs (Intel Xeon).", "Our DFT code, HSE06 single point (8 atoms, 75 k-points): 28 s on 16 vCPUs (Intel Xeon).", "Our DFT code, r²SCAN single point with band energies (8 atoms, 147 k-points, bands at 4 k-points): 8 s on 4 vCPUs (Intel Xeon).", "Our DFT code, r²SCAN DFPT Γ-point phonons, permittivity and Born charges with their ground state (8 atoms, 5×5×5 k-mesh, further k-points of its own for the field's response): 19 s on 16 vCPUs (AMD EPYC).", "pydefect, finite-size charge corrections, 37 runs: 2 to 4 s each on 4 vCPUs, summing to 96 s.", "Its runs, timed or not, include those on the perfect crystal, and any on an element, but not those behind its hull of competing phases."]}}